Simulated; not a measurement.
{"formula": "AgPb2BrCl4", "space_group": "C2/m", "property": "effective masses", "method": {"name": "r²SCAN+rVV10 without spin–orbit coupling or phonons, as the bare bands' conductivity masses, averaged over each edge's carriers at 300 K", "program": "The DFT code and BoltzTraP2 26.3.1", "known_error": "Without spin–orbit coupling, masses in compounds of Tl, Pb, Bi, Po or At can be far off, and in our tests on two lead chalcogenides were about four times the measured ones or more."}, "notes": ["A carrier's mass is the harmonic mean over directions.", "The distance to the next band is the least at one k-point, among the states within 0.1 eV of the edge.", "Spin–orbit coupling on its heavy atoms can change the masses markedly.", "Coordinates of k are in the reciprocal axes of the conventional cell.", "The remaining notes are on the crystal's structure and ground state.", "r²SCAN+rVV10 puts Cu's and Ag's filled d levels too high, so such a compound's gap is typically 1 to 2 eV too narrow, and can close.", "With spin–orbit coupling a gap in r²SCAN+rVV10 is usually too narrow, so it needn't be nearer the real one than the gap without."], "caution": "Some of these results are doubtful; see the notes after them.", "structure": {"cell": {"a": 12.643, "b": 4.143, "c": 8.323, "beta": 111.07}, "sites": [["Ag", "2a", 0, 0, 0], ["Pb", "4i", 0.1833, 0, 0.7108], ["Br", "2d", 0, 0.5, 0.5], ["Cl", "4i", 0.1679, 0, 0.3207], ["Cl", "4i", 0.3706, 0, 0.0513]], "relaxed_in": "r²SCAN+rVV10", "starting_structure": "a calculated one from the Alexandria database"}, "values": {"electron_mass_mₑ": 0.55, "electron_masses_by_direction_mₑ": {"along b": 0.41, "at 7° from c": 0.54, "at 7° from the normal to the bc plane": 0.88}, "electron_density_of_states_mass_mₑ": 1.0, "effective_density_of_conduction_states_at_300_K_per_cm3": 2.6e+19, "conduction_bottom_at": "zone-boundary point k = (1, 0, 0)", "distance_to_the_next_conduction_band_eV": 0.24, "hole_mass_mₑ": 1.8, "hole_masses_by_direction_mₑ": {"at 11° from [101]": 1.4, "along b": 1.9, "at 13° from [10−1]": 2.7}, "hole_density_of_states_mass_mₑ": 5.7, "effective_density_of_valence_states_at_300_K_per_cm3": 3.4e+20, "valence_top_at": "near k = (0.7, 0, 0.23)", "distance_to_the_next_valence_band_eV": 0.0}, "ground_state": {"method": "r²SCAN+rVV10", "program": "dft", "energy_above_hull_meV_per_atom": 26, "magnetic_order": "none"}, "notes_on_the_results": {"notes": ["The valence band comes within 0.02 eV of its top at the zone-boundary point k = (1, 0, 0) too.", "HSE06 puts the valence top at zone-boundary point k = (0, 0, 0.5), so the holes' masses may differ from these.", "The remaining notes are on the crystal's structure and ground state.", "The crystal's relaxation moved far from the starting structure."]}, "run_times": {"this_property": ["r²SCAN+rVV10 single point with band energies, 5 runs (8 atoms, 60 k-points): from 5 s (bands at 86 k-points) to 11 s (bands at 260 k-points) on 16 vCPUs (Intel Xeon), summing to 41 s.", "r²SCAN+rVV10 single point with band energies (8 atoms, 60 k-points, bands at 1 k-point): 7 s on 4 vCPUs (Intel Xeon).", "BoltzTraP2, band interpolation and Boltzmann transport (8 atoms, 5 bands, 596 irreducible k-points): 6 s on 4 vCPUs (AMD EPYC).", "Together these used 12 vCPU-minutes."]}}